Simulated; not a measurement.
{"formula": "TiSnTe2", "space_group": "R-3m", "property": "Mössbauer parameters", "of": {"nucleus": "119Sn"}, "method": {"name": "r²SCAN+rVV10", "program": "dft", "known_error": "In our tests its isomer shifts missed 27 measured ones by 0.12 mm/s on average, and its splittings were typically a quarter off, and too large for tin(II)."}, "notes": ["The parameters are for atoms at rest. Velocities are for the γ ray of 23.87 keV. The splitting has the sign of eQVzz, for the excited level's tabulated quadrupole moment Q of −132 mb (Stone, IAEA, INDC(NDS)-0833, 2021).", "The hyperfine field rests on the calculated magnetic order, leaves out its orbital and dipolar parts, and isn't given as a value. At Sb in Pd₂MnSb it was 15% too large (Phys. Rev. C 13, OSTI 7362589).", "The isomer shift is against CaSnO₃ or SnO₂, from the density at the nucleus by a straight line that is fitted to the measured shifts of 27 sites. How well it ranks similar crystals hasn't been tested.", "Spin–orbit coupling is left out, which can move the gradients at and beside Sn and Te. In our tests it moved some heavy elements' by next to nothing, and Bi's in Bi₂Se₃ by over half.", "The gradients are those of the magnetic state, whose order, uneven filling of the orbitals or slight distortion can give a site a gradient or an asymmetry that the structure's symmetry forbids."], "caution": "The crystal's structure or ground state is in some doubt; see the notes after the results.", "structure": {"cell": {"a": 3.678, "c": 29.234}, "sites": [["Ti", "3a", 0, 0, 0], ["Sn", "3b", 0, 0, 0.5], ["Te", "6c", 0, 0, 0.3925]], "relaxed_in": "r²SCAN+rVV10", "starting_structure": "a calculated one from the Alexandria database"}, "values": {"sites": {"Sn": {"isomer_shift_mm_per_s": 3.18, "quadrupole_splitting_mm_per_s": -0.98, "Vzz_1e21_V_per_m2": 11.8, "asymmetry": 0, "Vzz_axis": "along c (towards a neighbouring Te)", "contact_hyperfine_field_T": null}}}, "ground_state": {"method": "r²SCAN+rVV10", "program": "dft", "energy_above_hull_meV_per_atom": 140, "magnetic_order": "antiferromagnetic", "kind_of_order_is_decided_in_this_method": false}, "notes_on_the_results": {"notes": ["At Sn the calculation gives a contact hyperfine field of zero.", "By Löwdin's projections, Sn's valence shell holds 1.83 s and 2.16 p electrons, of which the p orbital along the axis of Vzz holds 0.60 electrons, and the two across it 0.78 each on average. These counts move charge from anions to cations, so they compare only between sites with like neighbours, and to about 0.03 electron. In our tests an imbalance of under 0.2 electron followed the gradient poorly. In a few test crystals an s electron was worth about +3.6 mm/s of shift, and a p electron −0.4.", "The remaining notes are on the crystal's structure and ground state.", "The magnetic order is undecided, since the lowest states are too close to rank with confidence. DFT often gives a metal weak moments that the real one lacks, so this one's may not be real."]}, "run_times": {"this_property": ["r²SCAN+rVV10 single point with electric field gradients, 2 runs (8 atoms, spin-polarised): 54 s (1,058 k-points) and 72 s (1,936 k-points) on 16 vCPUs (Intel Xeon).", "r²SCAN+rVV10 single point (8 atoms, 1,323 k-points, spin-polarised): 24 s on 16 vCPUs (AMD EPYC).", "Together these used 40 vCPU-minutes."]}}